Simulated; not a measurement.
{"series": "Core levels of the products of the adsorption of AlMe2Cl on bare silicides and aluminides", "what_changes": "the compound", "about": "These values are gathered from the members' own records, and the series may have further members that aren't given here. A pair of members is compared in the methods that have both. The methods disagree on it if two put it in opposite orders, each by more than any stated margin, and it's otherwise too close to tell if one is within that margin. Signs are counted likewise. A percentage is null where the mean size is within the margin. Agreement between methods doesn't show that they're right.", "quantities": [{"quantity": "Al 2p3/2 binding energy from the Fermi level, in eV", "methods_and_checks": ["Plane-wave PAW DFT in VASP 6.6.1, as the difference of total energies with and without a core hole, corrected on a surface for the hole's periodic images. Each functional takes the same structure, which r²SCAN+rVV10 in our DFT code relaxed, mostly from a learned potential's proposal. Each element's binding energies are tied to one measured line, so the functionals' agreement on their size shows little, and it's their changes between members that test them. The runs have a frozen core, and on our test molecules r²SCAN's 2p shifts of Al, Si, P and S were on average 6 to 7% larger than all-electron PySCF's, by up to 0.6 eV, and some metals' were off by as large a share or more. A small shift whose initial- and final-state parts nearly cancel can be off by a larger one. A member with unlike atoms of an element gives the sort that its note names. Unless the quantity names an element, that atom can be of another element from one member to the next, as the one that binds comes first. Outside metals each face has its own zero, its vacuum level, so a change of binding energy between faces includes that of their potentials, and spectra wouldn't show it as it stands. Members can differ in their site and coverage, and their own records have the known errors."], "members": [{"member": "bare C54-TiSi₂(001)", "note": "2p3/2 of Al in C2H6AlCl, bonded to 2 C and Cl, and to 2 Si and 2 Ti of the surface; its sort is unchecked against measurements", "r²SCAN": 73.72, "RPBE": 73.67, "PBEsol": 73.62}, {"member": "bare CoSi₂(111), ending in a Si–Co–Si trilayer", "note": "2p3/2 of Al in CH3AlCl, bonded to C and Cl, and to Co and 2 Si of the surface; its sort is unchecked against measurements", "r²SCAN": 73.16, "RPBE": 73.18, "PBEsol": 73.17}, {"member": "bare NiSi(010), in the setting Pnma, whose b is the shortest axis", "note": "2p3/2 of Al in CH3AlCl, bonded to C and Cl, and to Ni and Si of the surface; its sort is unchecked against measurements", "r²SCAN": 72.84, "RPBE": 72.87, "PBEsol": 72.86}, {"member": "bare RuAl(110)", "note": "2p3/2 of Al in C2H6Al, bonded to 2 C, and to 2 Ru of the surface; its sort is unchecked against measurements", "r²SCAN": 72.59, "RPBE": 72.64, "PBEsol": 72.61}], "agreement": {"margin": 0.1, "all methods": {"on_each_member's_sign": {"agree": 4, "disagree": 0}, "on_each_pair's_order": {"agree": 6, "disagree": 0}}, "RPBE against r²SCAN": {"on_each_member's_sign": {"agree": 4, "disagree": 0}, "on_each_pair's_order": {"agree": 6, "disagree": 0}, "mean_difference": 0.0125, "mean_absolute_difference_as_percent_of_the_mean_size": 0.1, "mean_absolute_difference_in_changes_between_members_as_percent_of_their_mean_size": 8.4}, "PBEsol against r²SCAN": {"on_each_member's_sign": {"agree": 4, "disagree": 0}, "on_each_pair's_order": {"agree": 6, "disagree": 0}, "mean_difference": -0.0125, "mean_absolute_difference_as_percent_of_the_mean_size": 0.1, "mean_absolute_difference_in_changes_between_members_as_percent_of_their_mean_size": 10.0}}}, {"quantity": "shift from free AlMe2Cl's Al bonded to 2 C and Cl, in eV", "methods_and_checks": ["Plane-wave PAW DFT in VASP 6.6.1, as the difference of total energies with and without a core hole, corrected on a surface for the hole's periodic images. Each functional takes the same structure, which r²SCAN+rVV10 in our DFT code relaxed, mostly from a learned potential's proposal. Each element's binding energies are tied to one measured line, so the functionals' agreement on their size shows little, and it's their changes between members that test them. The runs have a frozen core, and on our test molecules r²SCAN's 2p shifts of Al, Si, P and S were on average 6 to 7% larger than all-electron PySCF's, by up to 0.6 eV, and some metals' were off by as large a share or more. A small shift whose initial- and final-state parts nearly cancel can be off by a larger one. A member with unlike atoms of an element gives the sort that its note names. Unless the quantity names an element, that atom can be of another element from one member to the next, as the one that binds comes first. Outside metals each face has its own zero, its vacuum level, so a change of binding energy between faces includes that of their potentials, and spectra wouldn't show it as it stands. Members can differ in their site and coverage, and their own records have the known errors."], "members": [{"member": "bare C54-TiSi₂(001)", "note": "2p3/2 of Al in C2H6AlCl, bonded to 2 C and Cl, and to 2 Si and 2 Ti of the surface; counted from free AlMe2Cl's Al bonded to 2 C and Cl; its sort is unchecked against measurements", "r²SCAN": -2.98, "RPBE": -3.01, "PBEsol": -2.91}, {"member": "bare CoSi₂(111), ending in a Si–Co–Si trilayer", "note": "2p3/2 of Al in CH3AlCl, bonded to C and Cl, and to Co and 2 Si of the surface; counted from free AlMe2Cl's Al bonded to 2 C and Cl; its sort is unchecked against measurements", "r²SCAN": -2.01, "RPBE": -2.1, "PBEsol": -2.0}, {"member": "bare NiSi(010), in the setting Pnma, whose b is the shortest axis", "note": "2p3/2 of Al in CH3AlCl, bonded to C and Cl, and to Ni and Si of the surface; counted from free AlMe2Cl's Al bonded to 2 C and Cl; its sort is unchecked against measurements", "r²SCAN": -2.89, "RPBE": -2.93, "PBEsol": -2.77}, {"member": "bare RuAl(110)", "note": "2p3/2 of Al in C2H6Al, bonded to 2 C, and to 2 Ru of the surface; counted from free AlMe2Cl's Al bonded to 2 C and Cl; its sort is unchecked against measurements", "r²SCAN": -3.12, "RPBE": -3.11, "PBEsol": -2.96}], "agreement": {"margin": 0.1, "all methods": {"on_each_member's_sign": {"agree": 4, "disagree": 0}, "on_each_pair's_order": {"agree": 4, "disagree": 0, "too_close_to_tell": 2}}, "RPBE against r²SCAN": {"on_each_member's_sign": {"agree": 4, "disagree": 0}, "on_each_pair's_order": {"agree": 4, "disagree": 0, "too_close_to_tell": 2}, "mean_difference": -0.0375, "mean_absolute_difference_as_percent_of_the_mean_size": 1.5, "mean_absolute_difference_in_changes_between_members_as_percent_of_their_mean_size": 9.1}, "PBEsol against r²SCAN": {"on_each_member's_sign": {"agree": 4, "disagree": 0}, "on_each_pair's_order": {"agree": 4, "disagree": 0, "too_close_to_tell": 2}, "mean_difference": 0.09, "mean_absolute_difference_as_percent_of_the_mean_size": 3.3, "mean_absolute_difference_in_changes_between_members_as_percent_of_their_mean_size": 14.6}}}, {"quantity": "Cl 2p3/2 binding energy from the Fermi level, in eV", "methods_and_checks": ["Plane-wave PAW DFT in VASP 6.6.1, as the difference of total energies with and without a core hole, corrected on a surface for the hole's periodic images. Each functional takes the same structure, which r²SCAN+rVV10 in our DFT code relaxed, mostly from a learned potential's proposal. Each element's binding energies are tied to one measured line, so the functionals' agreement on their size shows little, and it's their changes between members that test them. The runs have a frozen core, and on our test molecules r²SCAN's 2p shifts of Al, Si, P and S were on average 6 to 7% larger than all-electron PySCF's, by up to 0.6 eV, and some metals' were off by as large a share or more. A small shift whose initial- and final-state parts nearly cancel can be off by a larger one. A member with unlike atoms of an element gives the sort that its note names. Unless the quantity names an element, that atom can be of another element from one member to the next, as the one that binds comes first. Outside metals each face has its own zero, its vacuum level, so a change of binding energy between faces includes that of their potentials, and spectra wouldn't show it as it stands. Members can differ in their site and coverage, and their own records have the known errors."], "members": [{"member": "bare C54-TiSi₂(001)", "note": "2p3/2 of Cl in C2H6AlCl, bonded to Al, and to Ti of the surface; its sort is unchecked against measurements", "r²SCAN": 199.17, "RPBE": 199.14, "PBEsol": 199.18}, {"member": "bare CoSi₂(111), ending in a Si–Co–Si trilayer", "note": "2p3/2 of Cl in CH3AlCl, bonded to Al, and to Si of the surface; its sort is unchecked against measurements", "r²SCAN": 199.07, "RPBE": 199.08, "PBEsol": 199.12}, {"member": "bare NiSi(010), in the setting Pnma, whose b is the shortest axis", "note": "2p3/2 of Cl in CH3AlCl, bonded to Al, and to Ni of the surface; its sort is unchecked against measurements", "r²SCAN": 198.84, "RPBE": 198.86, "PBEsol": 198.88}, {"member": "bare RuAl(110)", "note": "2p3/2 of Cl, bonded to Al and 2 Ru of the surface; its sort is unchecked against measurements", "r²SCAN": 198.85, "RPBE": 198.9, "PBEsol": 198.97}], "agreement": {"margin": 0.1, "all methods": {"on_each_member's_sign": {"agree": 4, "disagree": 0}, "on_each_pair's_order": {"agree": 4, "disagree": 0, "too_close_to_tell": 2}}, "RPBE against r²SCAN": {"on_each_member's_sign": {"agree": 4, "disagree": 0}, "on_each_pair's_order": {"agree": 4, "disagree": 0, "too_close_to_tell": 2}, "mean_difference": 0.0125, "mean_absolute_difference_as_percent_of_the_mean_size": 0.0, "mean_absolute_difference_in_changes_between_members_as_percent_of_their_mean_size": 20.7}, "PBEsol against r²SCAN": {"on_each_member's_sign": {"agree": 4, "disagree": 0}, "on_each_pair's_order": {"agree": 4, "disagree": 0, "too_close_to_tell": 2}, "mean_difference": 0.055, "mean_absolute_difference_as_percent_of_the_mean_size": 0.0, "mean_absolute_difference_in_changes_between_members_as_percent_of_their_mean_size": 28.1}}}, {"quantity": "shift from free AlMe2Cl's Cl bonded to Al, in eV", "methods_and_checks": ["Plane-wave PAW DFT in VASP 6.6.1, as the difference of total energies with and without a core hole, corrected on a surface for the hole's periodic images. Each functional takes the same structure, which r²SCAN+rVV10 in our DFT code relaxed, mostly from a learned potential's proposal. Each element's binding energies are tied to one measured line, so the functionals' agreement on their size shows little, and it's their changes between members that test them. The runs have a frozen core, and on our test molecules r²SCAN's 2p shifts of Al, Si, P and S were on average 6 to 7% larger than all-electron PySCF's, by up to 0.6 eV, and some metals' were off by as large a share or more. A small shift whose initial- and final-state parts nearly cancel can be off by a larger one. A member with unlike atoms of an element gives the sort that its note names. Unless the quantity names an element, that atom can be of another element from one member to the next, as the one that binds comes first. Outside metals each face has its own zero, its vacuum level, so a change of binding energy between faces includes that of their potentials, and spectra wouldn't show it as it stands. Members can differ in their site and coverage, and their own records have the known errors."], "members": [{"member": "bare C54-TiSi₂(001)", "note": "2p3/2 of Cl in C2H6AlCl, bonded to Al, and to Ti of the surface; counted from free AlMe2Cl's Cl bonded to Al; its sort is unchecked against measurements", "r²SCAN": -2.42, "RPBE": -2.49, "PBEsol": -2.34}, {"member": "bare CoSi₂(111), ending in a Si–Co–Si trilayer", "note": "2p3/2 of Cl in CH3AlCl, bonded to Al, and to Si of the surface; counted from free AlMe2Cl's Cl bonded to Al; its sort is unchecked against measurements", "r²SCAN": -0.99, "RPBE": -1.15, "PBEsol": -1.05}, {"member": "bare NiSi(010), in the setting Pnma, whose b is the shortest axis", "note": "2p3/2 of Cl in CH3AlCl, bonded to Al, and to Ni of the surface; counted from free AlMe2Cl's Cl bonded to Al; its sort is unchecked against measurements", "r²SCAN": -1.8, "RPBE": -1.89, "PBEsol": -1.76}, {"member": "bare RuAl(110)", "note": "2p3/2 of Cl, bonded to Al and 2 Ru of the surface; counted from free AlMe2Cl's Cl bonded to Al; its sort is unchecked against measurements", "r²SCAN": -1.75, "RPBE": -1.81, "PBEsol": -1.6}], "agreement": {"margin": 0.1, "all methods": {"on_each_member's_sign": {"agree": 4, "disagree": 0}, "on_each_pair's_order": {"agree": 5, "disagree": 0, "too_close_to_tell": 1}}, "RPBE against r²SCAN": {"on_each_member's_sign": {"agree": 4, "disagree": 0}, "on_each_pair's_order": {"agree": 5, "disagree": 0, "too_close_to_tell": 1}, "mean_difference": -0.095, "mean_absolute_difference_as_percent_of_the_mean_size": 5.5, "mean_absolute_difference_in_changes_between_members_as_percent_of_their_mean_size": 7.4}, "PBEsol against r²SCAN": {"on_each_member's_sign": {"agree": 4, "disagree": 0}, "on_each_pair's_order": {"agree": 5, "disagree": 0, "too_close_to_tell": 1}, "mean_difference": 0.0525, "mean_absolute_difference_as_percent_of_the_mean_size": 4.7, "mean_absolute_difference_in_changes_between_members_as_percent_of_their_mean_size": 15.4}}}, {"quantity": "C 1s binding energy from the Fermi level, in eV", "methods_and_checks": ["Plane-wave PAW DFT in VASP 6.6.1, as the difference of total energies with and without a core hole, corrected on a surface for the hole's periodic images. Each functional takes the same structure, which r²SCAN+rVV10 in our DFT code relaxed, mostly from a learned potential's proposal. Each element's binding energies are tied to one measured line, so the functionals' agreement on their size shows little, and it's their changes between members that test them. The runs have a frozen core, and on our test molecules r²SCAN's 2p shifts of Al, Si, P and S were on average 6 to 7% larger than all-electron PySCF's, by up to 0.6 eV, and some metals' were off by as large a share or more. A small shift whose initial- and final-state parts nearly cancel can be off by a larger one. A member with unlike atoms of an element gives the sort that its note names. Unless the quantity names an element, that atom can be of another element from one member to the next, as the one that binds comes first. Outside metals each face has its own zero, its vacuum level, so a change of binding energy between faces includes that of their potentials, and spectra wouldn't show it as it stands. Members can differ in their site and coverage, and their own records have the known errors."], "members": [{"member": "bare C54-TiSi₂(001)", "note": "1s of C in C2H6AlCl, bonded to 3 H and Al, and to Ti of the surface; its sort is unchecked against measurements", "r²SCAN": 284.01, "RPBE": 284.02, "PBEsol": 284.07}, {"member": "bare CoSi₂(111), ending in a Si–Co–Si trilayer", "note": "1s of C in CH3, bonded to 3 H, and to Si of the surface; its sort is unchecked against measurements", "r²SCAN": 283.21, "RPBE": 283.3, "PBEsol": 283.33}, {"member": "bare NiSi(010), in the setting Pnma, whose b is the shortest axis", "note": "1s of C in CH3, bonded to 3 H, and to Si of the surface; its sort is unchecked against measurements", "r²SCAN": 283.51, "RPBE": 283.58, "PBEsol": 283.58}, {"member": "bare RuAl(110)", "note": "1s of C in C2H6Al, bonded to 3 H and Al, and to Ru of the surface; its sort is unchecked against measurements", "r²SCAN": 283.53, "RPBE": 283.61, "PBEsol": 283.66}], "agreement": {"margin": 0.1, "all methods": {"on_each_member's_sign": {"agree": 4, "disagree": 0}, "on_each_pair's_order": {"agree": 5, "disagree": 0, "too_close_to_tell": 1}}, "RPBE against r²SCAN": {"on_each_member's_sign": {"agree": 4, "disagree": 0}, "on_each_pair's_order": {"agree": 5, "disagree": 0, "too_close_to_tell": 1}, "mean_difference": 0.0625, "mean_absolute_difference_as_percent_of_the_mean_size": 0.0, "mean_absolute_difference_in_changes_between_members_as_percent_of_their_mean_size": 10.3}, "PBEsol against r²SCAN": {"on_each_member's_sign": {"agree": 4, "disagree": 0}, "on_each_pair's_order": {"agree": 5, "disagree": 0, "too_close_to_tell": 1}, "mean_difference": 0.095, "mean_absolute_difference_as_percent_of_the_mean_size": 0.0, "mean_absolute_difference_in_changes_between_members_as_percent_of_their_mean_size": 10.7}}}, {"quantity": "shift from free AlMe2Cl's C bonded to 3 H and Al, in eV", "methods_and_checks": ["Plane-wave PAW DFT in VASP 6.6.1, as the difference of total energies with and without a core hole, corrected on a surface for the hole's periodic images. Each functional takes the same structure, which r²SCAN+rVV10 in our DFT code relaxed, mostly from a learned potential's proposal. Each element's binding energies are tied to one measured line, so the functionals' agreement on their size shows little, and it's their changes between members that test them. The runs have a frozen core, and on our test molecules r²SCAN's 2p shifts of Al, Si, P and S were on average 6 to 7% larger than all-electron PySCF's, by up to 0.6 eV, and some metals' were off by as large a share or more. A small shift whose initial- and final-state parts nearly cancel can be off by a larger one. A member with unlike atoms of an element gives the sort that its note names. Unless the quantity names an element, that atom can be of another element from one member to the next, as the one that binds comes first. Outside metals each face has its own zero, its vacuum level, so a change of binding energy between faces includes that of their potentials, and spectra wouldn't show it as it stands. Members can differ in their site and coverage, and their own records have the known errors."], "members": [{"member": "bare C54-TiSi₂(001)", "note": "1s of C in C2H6AlCl, bonded to 3 H and Al, and to Ti of the surface; counted from free AlMe2Cl's C bonded to 3 H and Al; its sort is unchecked against measurements", "r²SCAN": -2.13, "RPBE": -2.2, "PBEsol": -2.08}, {"member": "bare CoSi₂(111), ending in a Si–Co–Si trilayer", "note": "1s of C in CH3, bonded to 3 H, and to Si of the surface; counted from free AlMe2Cl's C bonded to 3 H and Al; its sort is unchecked against measurements", "r²SCAN": -1.4, "RPBE": -1.52, "PBEsol": -1.47}, {"member": "bare NiSi(010), in the setting Pnma, whose b is the shortest axis", "note": "1s of C in CH3, bonded to 3 H, and to Si of the surface; counted from free AlMe2Cl's C bonded to 3 H and Al; its sort is unchecked against measurements", "r²SCAN": -1.67, "RPBE": -1.77, "PBEsol": -1.68}, {"member": "bare RuAl(110)", "note": "1s of C in C2H6Al, bonded to 3 H and Al, and to Ru of the surface; counted from free AlMe2Cl's C bonded to 3 H and Al; its sort is unchecked against measurements", "r²SCAN": -1.63, "RPBE": -1.69, "PBEsol": -1.53}], "agreement": {"margin": 0.1, "all methods": {"on_each_member's_sign": {"agree": 4, "disagree": 0}, "on_each_pair's_order": {"agree": 4, "disagree": 0, "too_close_to_tell": 2}}, "RPBE against r²SCAN": {"on_each_member's_sign": {"agree": 4, "disagree": 0}, "on_each_pair's_order": {"agree": 5, "disagree": 0, "too_close_to_tell": 1}, "mean_difference": -0.0875, "mean_absolute_difference_as_percent_of_the_mean_size": 5.1, "mean_absolute_difference_in_changes_between_members_as_percent_of_their_mean_size": 9.4}, "PBEsol against r²SCAN": {"on_each_member's_sign": {"agree": 4, "disagree": 0}, "on_each_pair's_order": {"agree": 4, "disagree": 0, "too_close_to_tell": 2}, "mean_difference": 0.0175, "mean_absolute_difference_as_percent_of_the_mean_size": 3.4, "mean_absolute_difference_in_changes_between_members_as_percent_of_their_mean_size": 25.6}}}, {"quantity": "shift from the substrate's own line, of a surface atom that the species has changed, in eV", "methods_and_checks": ["Plane-wave PAW DFT in VASP 6.6.1, as the difference of total energies with and without a core hole, corrected on a surface for the hole's periodic images. Each functional takes the same structure, which r²SCAN+rVV10 in our DFT code relaxed, mostly from a learned potential's proposal. Each element's binding energies are tied to one measured line, so the functionals' agreement on their size shows little, and it's their changes between members that test them. The runs have a frozen core, and on our test molecules r²SCAN's 2p shifts of Al, Si, P and S were on average 6 to 7% larger than all-electron PySCF's, by up to 0.6 eV, and some metals' were off by as large a share or more. A small shift whose initial- and final-state parts nearly cancel can be off by a larger one. A member with unlike atoms of an element gives the sort that its note names. Unless the quantity names an element, that atom can be of another element from one member to the next, as the one that binds comes first. Outside metals each face has its own zero, its vacuum level, so a change of binding energy between faces includes that of their potentials, and spectra wouldn't show it as it stands. Members can differ in their site and coverage, and their own records have the known errors."], "members": [{"member": "bare C54-TiSi₂(001)", "note": "2p3/2 of surface Ti bonded to H and 7 Si, and to C and Al of the species; its sort is unchecked against measurements", "r²SCAN": 0.59, "RPBE": 0.54, "PBEsol": 0.54}, {"member": "bare CoSi₂(111), ending in a Si–Co–Si trilayer", "note": "2p3/2 of surface Co bonded to 7 Si, and to Al of the species; its sort is unchecked against measurements", "r²SCAN": -0.02, "RPBE": -0.04, "PBEsol": -0.03}, {"member": "bare NiSi(010), in the setting Pnma, whose b is the shortest axis", "note": "2p3/2 of surface Ni bonded to 5 Si, and to Al of the species; its sort is unchecked against measurements", "r²SCAN": -0.44, "RPBE": -0.43, "PBEsol": -0.43}, {"member": "bare RuAl(110)", "note": "3d5/2 of surface Ru bonded to 6 Al and 4 Ru, and to C and Al of the species; its sort is unchecked against measurements", "r²SCAN": 0.24, "RPBE": 0.22, "PBEsol": 0.21}], "agreement": {"margin": 0.1, "all methods": {"on_each_member's_sign": {"agree": 3, "disagree": 0, "too_close_to_tell": 1}, "on_each_pair's_order": {"agree": 6, "disagree": 0}}, "RPBE against r²SCAN": {"on_each_member's_sign": {"agree": 3, "disagree": 0, "too_close_to_tell": 1}, "on_each_pair's_order": {"agree": 6, "disagree": 0}, "mean_difference": -0.02, "mean_absolute_difference_as_percent_of_the_mean_size": 7.8, "mean_absolute_difference_in_changes_between_members_as_percent_of_their_mean_size": 5.4}, "PBEsol against r²SCAN": {"on_each_member's_sign": {"agree": 3, "disagree": 0, "too_close_to_tell": 1}, "on_each_pair's_order": {"agree": 6, "disagree": 0}, "mean_difference": -0.02, "mean_absolute_difference_as_percent_of_the_mean_size": 7.8, "mean_absolute_difference_in_changes_between_members_as_percent_of_their_mean_size": 6.0}}}]}